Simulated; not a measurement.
{"formula": "SrCa8As6", "space_group": "R-3", "property": "point defect", "of": {"defect": "La on Sr's site"}, "method": {"name": "HSE06 supercell at one k-point, with the atoms held where r²SCAN+rVV10 left them after a search in PBEsol, and corrected for its size", "program": "VASP 6.6.1, with our DFT code for the band gap and the permittivities, and pydefect 0.10.1 for the correction"}, "notes": ["Charges from +1 to −3 were calculated, in a supercell of 60 atoms whose images lie 12.0 Å apart. There, at one mean-value k-point, away from Γ, VASP relaxed 20 defect structures with PBEsol, and then, with r²SCAN+rVV10, the best at each charge that the defect held. A relaxation stops, often at its first step in the second functional, once it is predicted to gain under 4 meV more in the first or 8 meV in the second, and that gain is counted. One that runs out of steps may have up to 50 meV left. The size correction (after Kumagai and Oba) uses a static permittivity of 12.7 to 16.7 by axis.", "VASP then ran HSE06 on four of the defect's structures and on the perfect cell, with the atoms held. Those are the states that were stable in r²SCAN or might become so, with any other spin that lay lowest in PBEsol but that neither of the two could hold, and the hybrid hasn't tested any other charge. The valence-band top is the perfect cell's highest level, moved by r²SCAN's step from its k-point to the true top, and the gap of 2.0 eV is HSE06's by our DFT code.", "Only the nearest neighbours are listed, so longer bonds may be left out.", "The remaining notes are on the crystal's structure and ground state.", "The gap in r²SCAN+rVV10 is typically 20 to 30% too narrow, by our tests."], "caution": "Some of these results are doubtful; see the notes after them.", "values": {"host_band_gap_eV": 2.05, "stable_charges": null, "transition_levels": [{"charges": "+1/0", "above_valence_band_eV": null, "below_conduction_band_eV": null}]}, "structure": {"cell": {"a": 8.282, "c": 21.805}, "sites": [["Sr", "3a", 0, 0, 0], ["Ca", "6c", 0, 0, 0.333], ["Ca", "18f", 0.0006, 0.335, 0.7816], ["As", "18f", 0.0008, 0.3375, 0.9224]], "relaxed_in": "r²SCAN+rVV10", "starting_structure": "a calculated one from the Alexandria database"}, "ground_state": {"method": "r²SCAN+rVV10", "program": "our DFT code", "energy_above_hull_meV_per_atom": 20, "magnetic_order": "none"}, "notes_on_the_results": {"notes": ["The study in r²SCAN has these doubts. At a charge of 0 the electron settles on La, whose empty 4f levels r²SCAN puts too low, so that charge's energy and levels aren't settled. The hybrid ran only on its structures, so a level beside a charge of 0 isn't settled here either.", "As the Fermi level rises through the gap, the defect's charge seems to go from +1 to 0. (+1/0) isn't settled, and came out 1.83 eV above the valence-band top and 0.21 eV below the conduction-band bottom. No negative state was found to be stable in the gap (though −1 misses by under 0.01 eV).", "Counting from the valence-band top, the study from r²SCAN+rVV10's energies, in the same gap, has (+1/0) at 1.74 eV. Not all of that study's levels are settled.", "At a charge of +1, it has 6 As at 3.17 Å and 6 Ca at 3.79 Å, where Sr had 6 As at 3.27 Å and 6 Ca at 3.72 Å. At a charge of 0, with one unpaired electron and 42% of the atoms' spin on one La, it has 6 As at 3.17 to 3.20 Å and 6 Ca at 3.78 Å, where Sr had 6 As at 3.27 Å and 6 Ca at 3.72 Å.", "Where La has a partly filled d or f shell, its levels are less sure, since its structures and spins come from semilocal functionals, and a hybrid too can misplace such a shell. At a charge of −1 the extra electrons spread widely from each of the search's usual starting structures that settled in PBEsol, whose conduction band lies too low. So four distorted starting structures were relaxed again at a k-point where that band lies 0.08 eV higher. None gave a settled structure with those electrons localised in the gap. A DX centre isn't ruled out."], "on_the_method": {"known_error": "Twenty donors' levels were 0.13 eV from measured ones on average, but the eight deeper than 0.1 eV were 0.3 off and the worst 1.2."}}, "run_times": {"this_property": ["Our DFT code, r²SCAN single point, 2 runs (15 atoms): 11 s (3×3×3 k-mesh) and 18 s (98 k-points) on 4 vCPUs (AMD EPYC).", "Our DFT code, r²SCAN single point with band energies, 2 runs (15 atoms, 3×3×3 k-mesh): 10 s (bands at 31 k-points) and 11 s (bands at 44 k-points) on 16 vCPUs (AMD EPYC).", "Our DFT code, r²SCAN single point with band energies (15 atoms, 3×3×3 k-mesh, bands at 7 k-points): 15 s on 4 vCPUs (AMD EPYC).", "Our DFT code, HSE06 single point with band energies (15 atoms, 3×3×3 k-mesh, bands at 4 k-points): 1.8 min on 16 vCPUs (AMD EPYC).", "Our DFT code, r²SCAN single point with band energies (15 atoms, 4×4×4 k-mesh, bands at 4 k-points): 9 s on 4 vCPUs (AMD EPYC).", "Our DFT code, r²SCAN DFPT Γ-point phonons, permittivity and Born charges with their ground state (15 atoms, 50 k-points, further k-points of its own for the field's response): 70 s on 16 vCPUs (Intel Xeon).", "pydefect, finite-size charge corrections, 25 runs: 1 to 3 s each on 4 vCPUs, summing to 50 s.", "Its runs, timed or not, include those on the perfect crystal, and the semilocal search for the defect's structures."]}}